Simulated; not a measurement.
{"formula": "Ti5Co4Ag", "space_group": "P4/mmm", "property": "magnetic moments under pressure", "method": {"name": "r²SCAN, from cells of slightly less and more volume with the shape and atoms relaxed, at 0 K", "program": "dft", "known_error": "In our tests of r²SCAN on three strongly magnetic metals, the net moment's fall with pressure was within 12% of the measured one in two of them, but three times too small in YFe₂, and in 29 crystals whose d ln m/d ln V was 1 or more, another meta-GGA found no magnetic order in half, and typically differed by a factor of two in the rest."}, "notes": ["The remaining notes are on the crystal's structure and ground state.", "r²SCAN puts the magnetic metals Cr, Fe and Co too low in energy beside many of their compounds, so one that has been made can seem unstable, most of all where that element is among its competing phases.", "r²SCAN can give a metal moments that are too large, or that the real one lacks, and can choose the wrong order."], "structure": {"cell": {"a": 2.964, "c": 16.07}, "sites": [["Ti", "1a", 0, 0, 0], ["Ti", "2g", 0, 0, 0.1874], ["Ti", "2g", 0, 0, 0.3748], ["Co", "2h", 0.5, 0.5, 0.0933], ["Co", "2h", 0.5, 0.5, 0.2784], ["Ag", "1d", 0.5, 0.5, 0.5]], "relaxed_in": "r²SCAN", "starting_structure": "a calculated one from the Alexandria database"}, "values": {"log_moment_slope_with_log_volume": 1.61, "hydrostatic_bulk_modulus_GPa": 146}, "ground_state": {"method": "r²SCAN", "program": "dft", "energy_above_hull_meV_per_atom": 45, "magnetic_order": "ferromagnetic"}, "notes_on_the_results": {"notes": ["With 2% less and more volume (steps of 0.02 in ln V), and the shape and atoms relaxed, in the same magnetic order, the pressure changes by +3.06 and −2.80 GPa, which is a bulk modulus of 146 GPa. Each 1% of volume changes a by 0.32% and c by 0.36%.", "The integral of the spin density's size, which is 0.84 μB per atom, changes by −3.24% when squeezed and by +3.19% when stretched, so d ln m/d ln V is 1.61. The net moment changes by −0.036 and +0.026 μB per formula unit."]}, "run_times": {"this_property": ["r²SCAN relaxation in a fixed cell, 5 runs (10 atoms, 676 k-points, spin-polarised): from 20 s (2 steps) to 37 s (3 steps) on 16 vCPUs, summing to 2.3 min."]}}